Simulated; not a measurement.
{"formula": "NaGdOSe", "space_group": "I-4m2", "property": "electric field gradients and quadrupole couplings", "method": {"name": "r²SCAN", "program": "dft", "known_error": "In our tests on 74 crystals, none a known magnet or with a U, 83 quadrupole couplings lay typically 10% from the measured ones, but small ones can be far off, and in four salts with nearly degenerate d orbitals Fe's Mössbauer splittings were mostly 1.6 to 3 times too large."}, "notes": ["The gradients are for atoms at rest. Vzz is the tensor's principal value of largest size. A coupling is the size of eQVzz/h, for the isotope's tabulated quadrupole moment Q (Stone, IAEA, INDC(NDS)-0833, 2021). A site's number counts its element's sites in the structure's order.", "Spin–orbit coupling is left out, which can move the gradients at and beside Gd. In our tests it moved some heavy elements' by next to nothing, and Bi's in Bi₂Se₃ by over half.", "The gradient at Gd is less sure than the known error says: in our tests on three metals, Gd's was 0.4 to 1.6 times the measured one.", "The gradients are those of the magnetic state, whose order, uneven filling of the orbitals or slight distortion can give a site a gradient or an asymmetry that the structure's symmetry forbids. Where it makes a site's atoms differ, the largest is given. An NQR line leaves out the hyperfine field of that order, which would split it.", "The remaining notes are on the crystal's structure and ground state.", "The gap in r²SCAN is typically 20 to 30% too narrow, by our tests.", "r²SCAN can choose the wrong magnetic order, or give one to a crystal that really has none."], "caution": "Some of these results are doubtful; see the notes after them.", "structure": {"cell": {"a": 4.03, "c": 20.988}, "sites": [["Na", "4e", 0, 0, 0.2016], ["Gd", "4f", 0, 0.5, 0.052], ["O", "2a", 0, 0, 0], ["O", "2b", 0, 0, 0.5], ["Se", "4e", 0, 0, 0.3425]], "relaxed_in": "r²SCAN", "starting_structure": "a calculated one from the Open Quantum Materials Database"}, "values": {"sites": {"Na": {"Vzz_1e21_V_per_m2": 0.33, "asymmetry": 0.47, "Vzz_axis": "along c (towards a neighbouring Se)", "isotope": "23Na", "quadrupole_coupling_size_MHz": 0.833, "highest_NQR_line_MHz": 0.431}, "Gd": {"Vzz_1e21_V_per_m2": -16.3, "asymmetry": 0.31, "isotope": "155Gd", "quadrupole_coupling_size_MHz": 500, "highest_NQR_line_MHz": 254}, "O1": {"Vzz_1e21_V_per_m2": 1.36, "asymmetry": 0.0, "isotope": "17O", "quadrupole_coupling_size_MHz": 0.839, "highest_NQR_line_MHz": 0.252}, "O2": {"Vzz_1e21_V_per_m2": -0.39, "asymmetry": 0.0, "isotope": "17O", "quadrupole_coupling_size_MHz": 0.242, "highest_NQR_line_MHz": 0.073}, "Se": {"Vzz_1e21_V_per_m2": -1.83, "asymmetry": 0.99}}}, "ground_state": {"method": "r²SCAN", "program": "dft", "energy_above_hull_meV_per_atom": 73, "magnetic_order": "antiferromagnetic"}, "notes_on_the_results": {"notes": ["Where the asymmetry is near 1, Vzz's sign and axis say little.", "The remaining notes are on the crystal's structure and ground state.", "The crystal's relaxation began in space group C2 with 8 atoms in the primitive cell, and ended within 0.03 Å of the higher symmetry of space group I-4m2."]}, "run_times": {"this_property": ["r²SCAN single point with electric field gradients (8 atoms, 243 k-points, spin-polarised): 16 s on 16 vCPUs (AMD EPYC)."]}}